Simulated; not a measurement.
{"formula": "C4H14N2O6S2Zn", "space_group": "C2/c", "property": "orbital make-up of the electronic states", "method": {"name": "r²SCAN+rVV10, with Löwdin's projections of the states", "program": "our DFT code", "known_error": "In our tests on 61 crystals, our DFT code and VASP agreed within 0.05 eV on a centre and 1 point on a share nine times in ten, but another choice of orbitals often changes a share by 10 to 60% of itself, and typically moves a centre by 0.1 eV, or by 0.3 for an early metal's d and 0.7 for a metal's p."}, "notes": ["Our DFT code projects the states on free atoms' orbitals, made orthogonal by Löwdin's method, and our own script averages over energy, so counts and shares are approximate.", "A shell's centre is the mean energy of the middle 80% of its filled states, over all its element's atoms, and its marks are the means around their 10% and 90% points. Its count includes its share of the bonds, so a formally empty shell has one too.", "In our tests against measurement (in arXiv:1505.05245 and arXiv:2007.11150), r²SCAN put the d states of Zn and Cd 1.6 to 3.2 eV too high.", "Energies are from the valence-band top, and states are counted down to −12 eV, or −17 for Zn 3d. A shell may have gaps between its marks, so its centre is a mean and needn't be a level. Weight in a distant band can pull a mark far out, and the centre too.", "The shares of the highest filled and the lowest empty state are means over any states that are degenerate with them. Those within 0.3 eV can differ, since a flatter band nearby can outweigh that state.", "The remaining notes are on the crystal's structure and ground state.", "The gap in r²SCAN+rVV10 is typically 20 to 30% too narrow, by our tests."], "caution": "Some of these results are doubtful; see the notes after them.", "values": {"filled_shells": {"N 2p": {"electrons_per_atom": 3.9, "centre_eV": -7.38, "lower_mark_eV": -9.6, "upper_mark_eV": -3.8}, "H 1s": {"electrons_per_atom": 0.6, "centre_eV": -6.08, "lower_mark_eV": -10.2, "upper_mark_eV": -3.0}, "Zn 3d": {"electrons_per_atom": 9.9, "centre_eV": -4.78, "lower_mark_eV": -6.4, "upper_mark_eV": -2.9}, "C 2p": {"electrons_per_atom": 3.0, "centre_eV": -5.13, "lower_mark_eV": -8.9, "upper_mark_eV": -3.1}, "O 2p": {"electrons_per_atom": 5.0, "centre_eV": -3.46, "lower_mark_eV": -7.8, "upper_mark_eV": -0.9}, "S 3p": {"electrons_per_atom": 2.1, "centre_eV": -5.12, "lower_mark_eV": -7.6, "upper_mark_eV": -0.3}}, "shares_within_0.3_eV_of_the_valence_band_top_percent": {"O 2p": 57, "S 3p": 19, "Zn 3d": 2, "N 2p": 1, "H 1s": 1, "C 2p": 1, "the rest": 18}, "shares_within_0.3_eV_of_the_conduction_band_bottom_percent": {"S 3p": 23, "H 1s": 13, "O 2p": 11, "C 2p": 5, "N 2p": 1, "the rest": 47}, "shares_of_the_highest_filled_state_percent": {"O 2p": 56, "S 3p": 19, "Zn 3d": 2, "N 2p": 2, "C 2p": 2, "H 1s": 1, "the rest": 18}, "shares_of_the_lowest_empty_state_percent": {"H 1s": 19, "S 3p": 12, "C 2p": 9, "O 2p": 8, "N 2p": 1, "the rest": 51}}, "structure": {"cell": {"a": 16.985, "b": 8.548, "c": 8.12, "beta": 106.96}, "sites": [["N", "8f", 0.1028, 0.1383, 0.129], ["H", "8f", 0.0606, 0.2154, 0.0526], ["H", "8f", 0.0908, 0.133, 0.2475], ["H", "8f", 0.0941, 0.0288, 0.0705], ["H", "8f", 0.1635, 0.3139, 0.9168], ["H", "8f", 0.198, 0.2952, 0.2368], ["H", "8f", 0.1939, 0.1173, 0.9069], ["H", "8f", 0.2295, 0.0993, 0.2281], ["Zn", "4e", 0, 0.5219, 0.25], ["C", "8f", 0.1889, 0.1907, 0.1562], ["C", "8f", 0.2058, 0.2233, 0.9864], ["O", "8f", 0.0214, 0.3374, 0.5766], ["O", "8f", 0.0994, 0.415, 0.379], ["O", "8f", 0.093, 0.1434, 0.4609], ["S", "8f", 0.1039, 0.308, 0.5347]], "relaxed_in": "r²SCAN+rVV10", "starting_structure": "a measured one from the Crystallography Open Database"}, "ground_state": {"method": "r²SCAN+rVV10", "program": "our DFT code", "energy_above_hull_meV_per_atom": 144, "magnetic_order": "none"}, "notes_on_the_results": {"notes": ["What a shell has below the lowest energy that is counted, as in the 2s bands of N, O and F, is left out, so its count can be short. That limit may run through a band here, so the marks and centres of H 1s may depend on it.", "The rest of the states lies in shells that aren't named, such as most elements' outer s, or in no orbital, as between the atoms. At the conduction-band bottom it is so large that the named shells are a poor description. Most metals' empty p shells aren't projected on, so their neighbours' counts and shares take in part of that weight."]}, "run_times": {"this_property": ["Our DFT code, r²SCAN+rVV10 single point with density of states (58 atoms, 4×4×4 k-mesh, 448-point k-mesh for the density of states): 91 s on 16 vCPUs (AMD EPYC)."]}}